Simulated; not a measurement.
{"formula": "Y6Pt2Se3S", "space_group": "C2/m", "property": "electric field gradients and quadrupole couplings", "method": {"name": "r²SCAN", "program": "dft", "known_error": "In our tests on 74 crystals, 83 quadrupole couplings of various elements lay typically 10% from the measured ones, and within 25% four times in five, though small ones can be far off."}, "notes": ["The gradients are for atoms at rest. Vzz is the tensor's principal value of largest size. A coupling is the size of eQVzz/h, for the isotope's tabulated quadrupole moment Q (Stone, IAEA, INDC(NDS)-0833, 2021). A site's number counts its element's sites in the structure's order.", "Spin–orbit coupling is left out, which can move the gradients at and beside Pt. In our tests it moved some heavy elements' by next to nothing, and Bi's in Bi₂Se₃ by over half."], "caution": "Some of these results are doubtful; see the notes after them.", "values": {"sites": {"Y1": {"Vzz_1e21_V_per_m2": 3.54, "asymmetry": 0.87}, "Y2": {"Vzz_1e21_V_per_m2": 3.37, "asymmetry": 0.89}, "Pt": {"Vzz_1e21_V_per_m2": null}, "Se1": {"Vzz_1e21_V_per_m2": -3.77, "asymmetry": 0.64}, "Se2": {"Vzz_1e21_V_per_m2": 1.87, "asymmetry": 0.49}, "S": {"Vzz_1e21_V_per_m2": 1.98, "asymmetry": 0.01, "Vzz_axis": "at 55° to its shortest bond (to Y)", "isotope": "33S", "quadrupole_coupling_size_MHz": 3.32, "highest_NQR_line_MHz": 1.66}}}, "structure": {"cell": {"a": 6.96, "b": 12.079, "c": 7.281, "beta": 108.48}, "sites": [["Y", "4i", 0.2375, 0, 0.2329], ["Y", "8j", 0.2473, 0.3301, 0.231], ["Pt", "4g", 0, 0.1672, 0], ["Se", "2c", 0, 0, 0.5], ["Se", "4h", 0, 0.3374, 0.5], ["S", "2b", 0, 0.5, 0]], "relaxed_in": "r²SCAN", "starting_structure": "a calculated one from the Alexandria database"}, "ground_state": {"method": "r²SCAN", "program": "dft", "energy_above_hull_meV_per_atom": 28, "magnetic_order": "none"}, "notes_on_the_results": {"notes": ["In 10²¹ V/m², Vzz comes out as −12.6 (asymmetry 0.32) at Pt. That isn't given as a value, since it's what is left of large parts that cancel, on which our codes have disagreed.", "By Löwdin's projections, S's p orbital along the axis of Vzz holds 1.60 electrons, and the two across it 1.61 each on average. These counts move charge from anions to cations, so they compare only between sites with like neighbours, and to about 0.03 electron. In our tests an imbalance of under 0.2 electron followed the gradient poorly.", "At Y1, Y2, Se1 and Se2, a coarser mesh of k-points may change the gradient by up to a quarter, or by 0.04 × 10²¹ V/m² where it is small.", "Where the asymmetry is near 1, Vzz's sign and axis say little."]}, "run_times": {"this_property": ["r²SCAN single point with electric field gradients, 2 runs (12 atoms): 17 s (288 k-points) and 29 s (9×9×9 k-mesh) on 16 vCPUs (AMD EPYC).", "r²SCAN single point (12 atoms, 288 k-points): 22 s on 16 vCPUs (AMD EPYC).", "Together these used 18 vCPU-minutes."]}}